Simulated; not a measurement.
{"formula": "MgCdSnF6", "space_group": "P312", "property": "effective masses", "method": {"name": "r²SCAN without spin–orbit coupling or phonons, as the bare bands' conductivity masses, averaged over each edge's carriers at 300 K", "program": "The DFT code and BoltzTraP2 26.3.1", "known_error": "In our tests against HSE06 with spin–orbit coupling, r²SCAN's mean masses were 8% off for the electrons of 12 semiconductors and 13% off for the holes of nine, which were mostly too light."}, "notes": ["A carrier's mass is the harmonic mean over directions.", "The distance to the next band is the least at one k-point, among the states within 0.1 eV of the edge.", "Coordinates of k are in the reciprocal axes of the conventional cell.", "The remaining notes are on the crystal's structure and ground state.", "The gap of a halide in r²SCAN is typically 25 to 35% too narrow, by our tests."], "values": {"electron_mass_mₑ": 0.67, "electron_masses_by_direction_mₑ": {"in the ab plane": 0.68, "along c": 0.66}, "electron_density_of_states_mass_mₑ": 0.66, "effective_density_of_conduction_states_at_300_K_per_cm3": 1.3e+19, "conduction_bottom_at": "A", "distance_to_the_next_conduction_band_eV": 2.28, "hole_mass_mₑ": 1.4, "hole_masses_by_direction_mₑ": {"in the ab plane": 1.4, "along c": 1.4}, "hole_density_of_states_mass_mₑ": 2.2, "effective_density_of_valence_states_at_300_K_per_cm3": 8e+19, "valence_top_at": "near k = (0.33, 0.33, 0.21)", "distance_to_the_next_valence_band_eV": 2.43}, "structure": {"cell": {"a": 5.576, "c": 4.958}, "sites": [["Mg", "1a", 0, 0, 0], ["Cd", "1c", "1/3", "2/3", 0], ["Sn", "1f", "2/3", "1/3", 0.5], ["F", "6l", 0.0061, 0.3023, 0.7779]], "relaxed_in": "r²SCAN", "starting_structure": "a calculated one from the Alexandria database"}, "ground_state": {"method": "r²SCAN", "program": "dft", "energy_above_hull_meV_per_atom": 91, "magnetic_order": "none"}, "run_times": {"this_property": ["r²SCAN single point with band energies, 3 runs (9 atoms, 80 k-points): from 7 s (bands at 1 k-point) to 14 s (bands at 70 k-points) on 4 vCPUs (Intel Xeon), summing to 31 s.", "r²SCAN single point with band energies, 3 runs (9 atoms, 80 k-points): from 8 s (bands at 231 k-points) to 11 s (bands at 320 k-points) on 16 vCPUs (Intel Xeon), summing to 29 s.", "BoltzTraP2, band interpolation and Boltzmann transport (9 atoms, 2 bands, 303 irreducible k-points): 7 s on 4 vCPUs (AMD EPYC).", "Together these used 10 vCPU-minutes."]}}